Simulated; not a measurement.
{"formula": "MgZn2N2", "space_group": "P-3m1", "property": "point defect", "of": {"defect": "Li on Mg's site"}, "method": {"name": "r²SCAN supercell at one k-point, searched from several starting structures in PBEsol, corrected for its size, and set against HSE06's band edges", "program": "VASP 6.6.1, with our DFT code for the band edges and the permittivity, and pydefect 0.10.1 for the correction", "known_error": "Twenty-four acceptors' levels were 0.26 eV from measured ones on average, and mostly too deep; formation energies were 0.5 eV off for Schottky and Frenkel pairs, nearly all in halides, and a like calculation of neutral oxygen vacancies was 0.8 eV off."}, "notes": ["Charges from +1 to −1 were calculated, in a supercell of 90 atoms whose images lie 9.9 Å apart. There, at one mean-value k-point, away from Γ, VASP relaxed seven defect structures with PBEsol, and then, with r²SCAN, the best at each charge that the defect held. A relaxation stops, often at its first step in the second functional, once it is predicted to gain under 4 meV more in the first or 8 meV in the second, and that gain is counted. One that runs out of steps may have up to 50 meV left. The size correction (after Kumagai and Oba) uses a static permittivity of 18 to 59 by axis.", "Only the nearest neighbours are listed, so longer bonds may be left out."], "caution": "Some of these results are doubtful; see the notes after them.", "structure": {"cell": {"a": 3.309, "c": 5.73}, "sites": [["Mg", "1a", 0, 0, 0], ["Zn", "2d", "1/3", "2/3", 0.3476], ["N", "2d", "1/3", "2/3", 0.7665]], "relaxed_in": "r²SCAN", "starting_structure": "a calculated one from the Alexandria database"}, "values": {"host_band_gap_eV": 1.45, "stable_charges": [0, -1], "transition_levels": [{"charges": "0/-1", "above_valence_band_eV": 0.01, "below_conduction_band_eV": 1.44, "kind": "shallow acceptor"}], "formation_energy_with_fermi_level_at_valence_band_top_eV": {"0": 1.19, "-1": 1.21}, "formation_energy_with_fermi_level_in_mid_gap_eV": 0.48, "growth_for_these_energies": {"chemical_potentials_from_elements_at_0_K_eV": {"Li": -1.09, "Mg": -1.62}, "in_equilibrium_with": ["the phases into which the crystal would decompose, in its place", "elemental Zn", "solid Zn₃N₂ from the Materials Project", "solid Mg₃Zn₃N₄ from our own calculations", "solid LiZnN from the Materials Project"]}}, "ground_state": {"method": "r²SCAN", "program": "our DFT code", "energy_above_hull_meV_per_atom": 30, "magnetic_order": "none"}, "notes_on_the_results": {"notes": ["Aligned by the mean electrostatic potential, HSE06's valence-band top lies 0.64 eV below r²SCAN's, and its conduction-band bottom 0.10 eV above r²SCAN's, whose gap is 0.71 eV with the supercell's settings. Unless it is said below, a deep level stays put while those edges move, so its depth changes by that edge's shift.", "The level (0/−1) is shallow: no deeper state of its hole was found by a search that began in PBEsol, and a hydrogen-like model with a calculated band mass of 0.76 free-electron masses binds it by roughly 0.015 eV.", "At a charge of −1, it has 6 N at 2.41 to 2.43 Å and 6 Zn at 2.61 Å, where Mg had 6 N at 2.33 Å and 6 Zn at 2.76 Å.", "By these energies the crystal can't form from N₂ at 1000 K and 1 bar (−1.03 eV for N), so, of the growths that its competing phases allow, the one that needs the least of that gas is taken, whether or not it is the best. These energies put the crystal 30 meV per atom above its competing phases of other formulas, so it is taken as level with them, which narrows the chemical potentials' range or fixes them.", "With the Fermi level less than 0.24 eV below the conduction-band bottom its energy is below zero, so it would form until it had pushed the Fermi level back.", "The remaining notes are on the crystal's structure and ground state.", "At its size, the gap in r²SCAN is typically 20 to 40% too narrow, by our tests, and can be under half the real one."]}, "run_times": {"this_property": ["Our DFT code, r²SCAN single point (5 atoms, 196 k-points): 4 s on 4 vCPUs (AMD EPYC).", "Our DFT code, HSE06 single point (5 atoms, 320 k-points): 12 s on 16 vCPUs (AMD EPYC).", "Our DFT code, r²SCAN single point with band energies (5 atoms, 375 k-points, bands at 4 k-points): 5 s on 4 vCPUs (AMD EPYC).", "Our DFT code, r²SCAN DFPT Γ-point phonons, permittivity and Born charges with their ground state (5 atoms, 847 k-points, further k-points of its own for the field's response): 34 s on 4 vCPUs (Intel Xeon 6975P-C).", "pydefect, finite-size charge corrections, 7 runs: 2 to 3 s each on 4 vCPUs (AMD EPYC), summing to 16 s.", "Its runs, timed or not, include those on the perfect crystal, and any on an element, but not those behind its hull of competing phases."]}}